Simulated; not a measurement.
{"series": "HF through sheets with a six-atom hole (one ring) whose 6 rim atoms each carry one H", "what_changes": "the sheet", "about": "These values are gathered from the members' own records, and the series may have further members that aren't given here. A pair of members is compared in the methods that have both. The methods disagree on it if two put it in opposite orders, each by more than any stated margin, and it's otherwise too close to tell if one is within that margin. Signs are counted likewise. A percentage is null where the mean size is within the margin. Agreement between methods doesn't show that they're right.", "quantities": [{"quantity": "the highest saddle on the lowest way through that was found, over the free gas and the empty sheet (negative where it's no barrier to a molecule that comes from the gas), in eV", "methods_and_checks": ["Plane-wave PAW DFT in VASP 6.6.1, on a neutral, free-standing sheet. r²SCAN+rVV10 (in TaS₂ and NbS₂, rev-vdW-DF2) relaxed the minima and paths, which the learned potential PET-MAD-S 1.6 proposed, and the other functionals are single points at its structures. Energies are static, with no zero-point terms. This kind missed four of its five marks against measurements, in r²SCAN+rVV10, one of them only for want of two rates. The barriers out of bilayer silica's cage for Ar, Kr and Xe are 1% under, 11% over and 22% over those that we infer from release temperatures on Ru (Zhong et al., Adv. Funct. Mater. 29, 1806583), so their rise from Ar to Xe is 57% too steep. Ten wells on graphene are 19% deeper in all than values scaled from graphite's, and neon's twice as deep. Three wells' heights are within 4%. Of twelve measured limits on rates through perfect sheets, ten are met, and for two we have no rate. We found no measured barrier for a known vacancy, boundary or hole, so those are unchecked. The search can miss a lower path or minimum. Eight random cases were searched again, harder and from another seed: seven gave the same within 2 meV, and one a top 16% higher. In cells 1.8 times as large, three cases on graphene and h-BN had tops and wells within 7%. The other functionals are at the main one's lattice constant, so part of their spread is strain. In graphene and h-BN, RPBE gains about 0.8 eV for each Å by which the sheet's bonds lengthen in all, which can be most of a low barrier, and rev-vdW-DF2 a third of that. On the chalcogenides that turns the relaxations' noise into up to 0.01 eV, or all of helium's well. "], "members": [{"member": "graphene", "note": "At the top the sheet's bonds are 0.16 Å longer in all than when it is empty. By a fit across our cases, that alone lowers RPBE+D3(0)'s value by about 0.1 eV, as the sheet isn't at its own lattice constant, so the spread here isn't that of the fully relaxed methods.", "r²SCAN+rVV10": 0.65, "HSE06+D3(BJ)": 0.82, "rev-vdW-DF2": 0.75, "RPBE+D3(0)": 0.71}, {"member": "monolayer h-BN", "note": "At the top the sheet's bonds are 0.30 Å longer in all than when it is empty. By a fit across our cases, that alone lowers RPBE+D3(0)'s value by about 0.2 eV, as the sheet isn't at its own lattice constant, so the spread here isn't that of the fully relaxed methods.", "r²SCAN+rVV10": 0.46, "HSE06+D3(BJ)": 0.66, "rev-vdW-DF2": 0.48, "RPBE+D3(0)": 0.4}], "agreement": {"margin": 0.05, "all methods": {"on_each_member's_sign": {"agree": 2, "disagree": 0}, "on_each_pair's_order": {"agree": 1, "disagree": 0}}, "HSE06+D3(BJ) against r²SCAN+rVV10": {"on_each_member's_sign": {"agree": 2, "disagree": 0}, "on_each_pair's_order": {"agree": 1, "disagree": 0}, "mean_difference": 0.185, "mean_absolute_difference_as_percent_of_the_mean_size": 33.3, "mean_absolute_difference_in_changes_between_members_as_percent_of_their_mean_size": 15.8}, "rev-vdW-DF2 against r²SCAN+rVV10": {"on_each_member's_sign": {"agree": 2, "disagree": 0}, "on_each_pair's_order": {"agree": 1, "disagree": 0}, "mean_difference": 0.06, "mean_absolute_difference_as_percent_of_the_mean_size": 10.8, "mean_absolute_difference_in_changes_between_members_as_percent_of_their_mean_size": 42.1}, "RPBE+D3(0) against r²SCAN+rVV10": {"on_each_member's_sign": {"agree": 2, "disagree": 0}, "on_each_pair's_order": {"agree": 1, "disagree": 0}, "mean_difference": 0.0, "mean_absolute_difference_as_percent_of_the_mean_size": 10.8, "mean_absolute_difference_in_changes_between_members_as_percent_of_their_mean_size": 63.2}}}, {"quantity": "the lowest unbonded minimum that was found at the opening before any hump of the way through, from above, over the free gas and the empty sheet (negative where it binds), in eV", "methods_and_checks": ["Plane-wave PAW DFT in VASP 6.6.1, on a neutral, free-standing sheet. r²SCAN+rVV10 (in TaS₂ and NbS₂, rev-vdW-DF2) relaxed the minima and paths, which the learned potential PET-MAD-S 1.6 proposed, and the other functionals are single points at its structures. Energies are static, with no zero-point terms. This kind missed four of its five marks against measurements, in r²SCAN+rVV10, one of them only for want of two rates. The barriers out of bilayer silica's cage for Ar, Kr and Xe are 1% under, 11% over and 22% over those that we infer from release temperatures on Ru (Zhong et al., Adv. Funct. Mater. 29, 1806583), so their rise from Ar to Xe is 57% too steep. Ten wells on graphene are 19% deeper in all than values scaled from graphite's, and neon's twice as deep. Three wells' heights are within 4%. Of twelve measured limits on rates through perfect sheets, ten are met, and for two we have no rate. We found no measured barrier for a known vacancy, boundary or hole, so those are unchecked. The search can miss a lower path or minimum. Eight random cases were searched again, harder and from another seed: seven gave the same within 2 meV, and one a top 16% higher. In cells 1.8 times as large, three cases on graphene and h-BN had tops and wells within 7%. The other functionals are at the main one's lattice constant, so part of their spread is strain. In graphene and h-BN, RPBE gains about 0.8 eV for each Å by which the sheet's bonds lengthen in all, which can be most of a low barrier, and rev-vdW-DF2 a third of that. On the chalcogenides that turns the relaxations' noise into up to 0.01 eV, or all of helium's well. "], "members": [{"member": "graphene", "r²SCAN+rVV10": -0.261, "HSE06+D3(BJ)": -0.171, "rev-vdW-DF2": -0.198, "RPBE+D3(0)": -0.232}, {"member": "monolayer h-BN", "r²SCAN+rVV10": -0.3, "HSE06+D3(BJ)": -0.25, "rev-vdW-DF2": -0.28, "RPBE+D3(0)": -0.28}], "agreement": {"margin": 0.02, "all methods": {"on_each_member's_sign": {"agree": 2, "disagree": 0}, "on_each_pair's_order": {"agree": 1, "disagree": 0}}, "HSE06+D3(BJ) against r²SCAN+rVV10": {"on_each_member's_sign": {"agree": 2, "disagree": 0}, "on_each_pair's_order": {"agree": 1, "disagree": 0}, "mean_difference": 0.07, "mean_absolute_difference_as_percent_of_the_mean_size": 25.0, "mean_absolute_difference_in_changes_between_members_as_percent_of_their_mean_size": 102.6}, "rev-vdW-DF2 against r²SCAN+rVV10": {"on_each_member's_sign": {"agree": 2, "disagree": 0}, "on_each_pair's_order": {"agree": 1, "disagree": 0}, "mean_difference": 0.0415, "mean_absolute_difference_as_percent_of_the_mean_size": 14.8, "mean_absolute_difference_in_changes_between_members_as_percent_of_their_mean_size": 110.3}, "RPBE+D3(0) against r²SCAN+rVV10": {"on_each_member's_sign": {"agree": 2, "disagree": 0}, "on_each_pair's_order": {"agree": 1, "disagree": 0}, "mean_difference": 0.0245, "mean_absolute_difference_as_percent_of_the_mean_size": 8.7, "mean_absolute_difference_in_changes_between_members_as_percent_of_their_mean_size": 23.1}}}]}